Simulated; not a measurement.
{"material": "amorphous SiO₂/largely crystalline HfO₂ with an oxide layer of 75% P and 25% Pa", "family": "dipole layers between amorphous silica and largely crystalline hafnia", "design": {"dopant": "P", "codopant": "Pa", "share": 25}, "added_cations_1e14_per_cm2": {"P": 5.44, "Pa": 1.81}, "method": "Learned potentials made this structure. NEP89 quenched the two films, and PET-MAD relaxed them, and then, with every mass set to 25 u, melted the middle of the stack at 5000 K, held it at 3200 K for 4.5 ps, cooled it to 1400 K in 9 ps and then to 100 K, and relaxed it. r²SCAN at 500 eV (PAW, Γ point, dipole correction) then relaxed it for up to 12 steps, towards 0.12 eV/Å. Atoms tagged 0 stayed where the potentials put them, and those tagged 2 moved as one body. The undoped stacks' and crystalline oxides' values were calculated beforehand in the DFT code, with the same PAW files. A threshold shift is the vacuum step of a blank, which is the same stack with a layer of HfO₂, less this stack's. In trials with P alone, no chain of bonds joined the silica to the hafnia in 3 of 16 cells. The shift of such a cell is that of two separate faces with the oxide between them, and not of a bonded gate stack.", "check_against_measurements": "This method missed its check: for six elements, differences between mean shifts were 0.32 V off, where 0.25 was allowed and predicting no change gives 0.44. That supports a large change's direction, and not its size. The other quantities are unchecked. No measured shift was compared for P. No measured shift was compared for Pa.", "limits": "There is no silicon channel, gate metal or fixed charge, and the layer was put at the interface by hand. The potentials have no explicit long-range electrostatics. PET-MAD's energies favour large dipoles more than r²SCAN's do, so it probably exaggerates differences between layers. The slab's free faces can set its gap. The melt's height is fixed by an assumed volume for each oxide, which the added thickness mostly repeats.", "note": "This is one small glass. Its step scatters from glass to glass by 0.6 to 1.2 V, depending on the layer, so only the mean of many is a prediction. A state's shares are as the DFT code divides it among the atoms, and another division would give other shares.", "zero_of_the_shifts": "The blank only adds HfO₂ to HfO₂, which should shift nothing, yet its vacuum step lies 0.26 ± 0.05 V from that of the stack with no layer, for an unknown cause. So the zero of these shifts is unsure by about that much, and those from the blank were mostly more negative than the measured ones.", "threshold_shift_of_all_cells_V": {"mean": -0.594, "standard_error": 0.094, "cells": 126, "mean_from_the_stack_with_no_layer": -0.326}, "r2SCAN": {"vacuum_step_hafnia_less_silica_eV": -1.418, "slab_gap_eV": 3.234, "highest_filled_state_shares": {"Si": 0.0, "O": 0.81, "Hf": 0.02, "Pa": 0.16, "P": 0.01}, "lowest_empty_state_shares": {"Si": 0.0, "O": 0.12, "Hf": 0.01, "Pa": 0.87, "P": 0.0}, "threshold_shift_V": -0.423, "largest_force_left_eV_per_angstrom": 0.087, "dopants": {"P": {"effective_coordination_number": 3.84, "oxygen_bond_angstrom": 1.537, "share_of_its_oxygens_on_Si": 0.15, "share_of_its_oxygens_on_Hf": 0.4}, "Pa": {"effective_coordination_number": 3.99, "oxygen_bond_angstrom": 2.094, "share_of_its_oxygens_on_Si": 0.1, "share_of_its_oxygens_on_Hf": 0.8}}, "Si_O_Si_bridges": 45, "oxygens_on_one_Si": 6, "O_O_bonds": 0}, "structure_from_the_learned_potentials": {"cell_angstrom": [10.5, 10.5, 30.0], "elements": "Si O O O O Si Si O O O Si O Si O O Si Si O Si Si O O O O O O O Si O O Si O O O O O O O Si O Si Si O O Si O Si O O O O Si O O O O Si O O O Si O O Si O O Si O O Si Si Si O O O O Hf O O Hf Hf O O O O O Hf O O O O O Hf O O O Hf O O O O O O Hf O O Hf Hf Hf O O O O O Hf O O Hf Hf Hf O O Hf O O Hf O O O O Hf Hf O O Hf O Hf O Hf Hf O Hf Hf O Pa O P O O O O O O O O O O O O O P O O P O O P Pa P O P O", "tags": "1111101001001000110101010100110100111100100110101001001000011110010110111121112112111211121211222122111121221212211111122222212121221122221222221111111111111111111111111111", "positions_angstrom": [[8.703, 2.628, 12.422], [7.311, 8.204, 14.259], [2.73, 8.555, 10.721], [8.377, 9.643, 12.369], [8.987, 4.138, 12.88], [1.683, 9.349, 5.796], [9.202, 6.801, 9.541], [3.358, 4.165, 8.392], [4.925, 0.256, 5.553], [8.613, 8.158, 10.198], [9.61, 0.079, 5.98], [5.833, 0.377, 8.02], [3.161, 1.812, 11.344], [0.012, 7.313, 8.672], [5.95, 8.423, 5.224], [5.747, 9.278, 8.29], [8.126, 1.578, 9.817], [2.155, 3.016, 11.766], [7.364, 8.308, 6.068], [6.092, 1.314, 12.037], [2.105, 6.207, 7.639], [0.836, 5.221, 12.59], [8.967, 1.576, 5.802], [9.718, 1.533, 13.017], [4.511, 8.769, 7.345], [5.294, 8.772, 9.775], [7.072, 8.589, 7.651], [4.584, 9.181, 5.75], [8.962, 0.194, 9.996], [2.424, 0.427, 11.781], [1.116, 0.447, 8.101], [4.59, 1.912, 12.089], [8.209, 4.13, 6.492], [3.106, 8.949, 5.073], [9.277, 6.597, 13.502], [3.745, 6.456, 14.095], [6.641, 1.254, 10.48], [5.992, 10.355, 12.82], [8.014, 2.541, 6.724], [8.266, 6.064, 8.392], [8.816, 7.623, 14.667], [0.682, 6.831, 7.267], [0.907, 7.991, 6.189], [0.246, 9.248, 11.505], [7.278, 9.689, 13.573], [1.533, 2.036, 8.086], [9.185, 9.444, 11.002], [8.243, 2.182, 8.296], [1.659, 5.089, 10.138], [2.145, 10.183, 7.108], [6.48, 2.259, 6.316], [1.681, 9.758, 10.947], [10.131, 0.107, 7.538], [10.202, 5.732, 6.611], [7.16, 2.241, 12.824], [7.892, 6.78, 5.899], [8.597, 5.654, 6.843], [3.987, 2.076, 7.126], [8.492, 9.428, 5.66], [9.464, 5.86, 10.85], [1.982, 4.611, 11.66], [3.832, 6.503, 9.543], [8.806, 2.675, 10.786], [5.31, 1.259, 6.757], [0.48, 10.253, 5.102], [3.477, 1.909, 9.754], [3.064, 2.584, 8.324], [1.292, 10.391, 9.549], [4.671, 7.35, 11.922], [2.675, 5.5, 8.959], [4.135, 7.818, 10.428], [9.72, 5.489, 12.43], [7.798, 0.208, 14.737], [9.879, 10.358, 16.831], [1.977, 9.389, 23.114], [6.674, 10.404, 17.33], [0.234, 3.324, 18.355], [7.41, 5.462, 21.134], [8.975, 9.389, 23.112], [9.914, 0.38, 14.63], [2.118, 6.798, 20.811], [3.727, 9.063, 24.926], [7.15, 0.179, 21.239], [1.007, 7.562, 17.342], [8.672, 3.153, 18.285], [1.972, 1.416, 22.912], [1.866, 1.786, 20.8], [9.715, 8.455, 19.744], [3.616, 5.47, 21.194], [5.476, 4.137, 23.112], [5.621, 3.046, 19.176], [8.977, 4.141, 23.116], [5.473, 6.988, 20.766], [5.745, 2.653, 16.22], [3.726, 1.37, 24.866], [0.225, 6.622, 24.877], [3.728, 0.002, 23.396], [0.267, 5.967, 21.152], [7.226, 6.621, 24.872], [1.977, 4.141, 23.111], [2.554, 6.054, 18.739], [7.448, 2.744, 20.791], [2.446, 5.949, 16.123], [5.595, 1.697, 20.8], [0.229, 3.811, 24.925], [1.356, 0.949, 14.912], [5.476, 7.917, 24.502], [0.225, 0.004, 23.397], [7.208, 4.302, 19.341], [7.225, 3.811, 24.927], [8.607, 0.342, 19.057], [0.225, 9.065, 24.925], [8.974, 1.417, 22.915], [3.678, 0.294, 21.371], [3.894, 4.166, 19.498], [5.302, 0.319, 19.399], [0.222, 0.342, 21.315], [8.934, 1.316, 20.8], [6.921, 9.496, 19.244], [8.975, 7.917, 24.503], [8.977, 6.668, 22.918], [3.727, 6.621, 24.874], [5.475, 2.665, 24.502], [5.474, 1.416, 22.916], [0.226, 1.371, 24.868], [3.626, 9.583, 19.833], [7.224, 9.062, 24.926], [1.859, 8.46, 19.662], [5.474, 6.664, 22.918], [2.066, 0.494, 19.34], [8.976, 2.666, 24.501], [1.975, 7.918, 24.506], [7.227, 8.035, 20.764], [3.726, 8.04, 21.247], [0.226, 5.256, 23.403], [5.477, 9.387, 23.11], [3.727, 5.255, 23.401], [7.227, 1.37, 24.873], [8.951, 6.885, 20.745], [7.226, 5.253, 23.4], [1.975, 6.668, 22.921], [1.976, 2.666, 24.498], [7.227, 0.004, 23.399], [3.726, 3.812, 24.926], [0.392, 9.547, 18.418], [5.16, 8.349, 19.252], [2.047, 1.126, 16.248], [2.307, 10.31, 16.926], [8.777, 6.807, 16.154], [7.483, 7.918, 17.923], [3.723, 3.7, 17.493], [8.83, 6.042, 18.818], [9.244, 2.114, 15.718], [3.418, 1.872, 15.843], [3.81, 2.744, 20.952], [1.944, 3.49, 19.494], [0.616, 5.093, 17.497], [7.137, 5.321, 17.373], [4.925, 6.434, 16.377], [5.816, 5.353, 13.016], [3.92, 5.827, 15.538], [1.238, 2.099, 17.138], [3.46, 5.194, 12.029], [1.65, 6.214, 17.485], [4.05, 4.256, 15.173], [10.409, 2.589, 20.234], [7.999, 6.554, 17.51], [7.794, 1.379, 16.809], [4.56, 6.025, 12.749], [5.476, 5.529, 19.428], [4.331, 3.095, 16.263], [9.846, 8.856, 14.654]]}, "structure_after_r2SCAN": {"cell_angstrom": [10.5, 10.5, 30.0], "elements": "Si O O O O Si Si O O O Si O Si O O Si Si O Si Si O O O O O O O Si O O Si O O O O O O O Si O Si Si O O Si O Si O O O O Si O O O O Si O O O Si O O Si O O Si O O Si Si Si O O O O Hf O O Hf Hf O O O O O Hf O O O O O Hf O O O Hf O O O O O O Hf O O Hf Hf Hf O O O O O Hf O O Hf Hf Hf O O Hf O O Hf O O O O Hf Hf O O Hf O Hf O Hf Hf O Hf Hf O Pa O P O O O O O O O O O O O O O P O O P O O P Pa P O P O", "tags": "1111101001001000110101010100110100111100100110101001001000011110010110111121112112111211121211222122111121221212211111122222212121221122221222221111111111111111111111111111", "positions_angstrom": [[8.711, 2.797, 12.358], [7.462, 8.418, 14.289], [2.766, 8.552, 10.801], [8.382, 9.763, 12.298], [8.98, 4.292, 12.872], [1.683, 9.349, 5.796], [9.187, 6.853, 9.524], [3.358, 4.165, 8.392], [4.925, 0.256, 5.553], [8.626, 8.244, 10.146], [9.61, 0.079, 5.98], [5.833, 0.377, 8.02], [3.181, 1.857, 11.349], [0.012, 7.313, 8.672], [5.95, 8.423, 5.224], [5.747, 9.278, 8.29], [8.155, 1.644, 9.825], [2.207, 3.078, 11.794], [7.364, 8.308, 6.068], [6.128, 1.412, 12.039], [2.105, 6.207, 7.639], [0.859, 5.287, 12.594], [8.967, 1.576, 5.802], [9.78, 1.707, 12.869], [4.511, 8.769, 7.345], [5.292, 8.812, 9.769], [7.072, 8.589, 7.651], [4.584, 9.181, 5.75], [9.062, 0.307, 10.0], [2.436, 0.47, 11.77], [1.116, 0.447, 8.101], [4.616, 1.98, 12.071], [8.209, 4.13, 6.492], [3.106, 8.949, 5.073], [9.376, 6.788, 13.435], [3.955, 6.741, 14.0], [6.688, 1.275, 10.496], [6.048, 10.504, 12.901], [8.014, 2.541, 6.724], [8.266, 6.064, 8.392], [8.996, 7.868, 14.574], [0.682, 6.831, 7.267], [0.907, 7.991, 6.189], [0.269, 9.286, 11.487], [7.39, 9.88, 13.576], [1.533, 2.036, 8.086], [9.222, 9.518, 10.963], [8.243, 2.182, 8.296], [1.681, 5.111, 10.156], [2.145, 10.183, 7.108], [6.48, 2.259, 6.316], [1.719, 9.772, 10.95], [10.131, 0.107, 7.538], [10.202, 5.732, 6.611], [7.181, 2.393, 12.78], [7.892, 6.78, 5.899], [8.597, 5.654, 6.843], [3.987, 2.076, 7.126], [8.492, 9.428, 5.66], [9.482, 5.949, 10.841], [2.015, 4.67, 11.686], [3.828, 6.526, 9.514], [8.777, 2.831, 10.726], [5.31, 1.259, 6.757], [0.48, 10.253, 5.102], [3.479, 1.927, 9.756], [3.064, 2.584, 8.324], [1.366, 10.347, 9.519], [4.842, 7.349, 11.805], [2.675, 5.5, 8.959], [4.153, 7.833, 10.398], [9.759, 5.613, 12.416], [7.99, 0.446, 14.657], [10.038, 10.714, 16.641], [2.129, 9.928, 22.922], [6.852, 10.815, 17.174], [0.384, 3.734, 18.139], [7.545, 5.945, 20.974], [9.128, 9.928, 22.92], [10.095, 0.615, 14.496], [2.259, 7.304, 20.622], [3.88, 9.602, 24.734], [7.311, 0.67, 21.038], [1.12, 8.009, 17.186], [8.825, 3.572, 18.1], [2.125, 1.955, 22.72], [2.019, 2.281, 20.602], [9.887, 8.875, 19.577], [3.754, 5.984, 20.998], [5.628, 4.676, 22.92], [5.772, 3.522, 19.014], [9.129, 4.68, 22.924], [5.62, 7.463, 20.576], [5.902, 3.022, 16.069], [3.878, 1.909, 24.674], [0.377, 7.161, 24.685], [3.88, 0.541, 23.204], [0.428, 6.446, 20.996], [7.379, 7.16, 24.68], [2.13, 4.68, 22.919], [2.679, 6.504, 18.548], [7.608, 3.22, 20.615], [2.525, 6.338, 15.95], [5.735, 2.181, 20.607], [0.381, 4.35, 24.734], [1.532, 1.265, 14.726], [5.628, 8.455, 24.31], [0.378, 0.543, 23.205], [7.362, 4.756, 19.19], [7.377, 4.35, 24.736], [8.832, 0.776, 18.856], [0.378, 9.603, 24.733], [9.126, 1.956, 22.724], [3.835, 0.806, 21.169], [4.036, 4.642, 19.31], [5.466, 0.793, 19.218], [0.372, 0.82, 21.116], [9.088, 1.79, 20.602], [7.078, 9.945, 19.055], [9.128, 8.456, 24.311], [9.13, 7.207, 22.726], [3.88, 7.16, 24.682], [5.628, 3.204, 24.31], [5.626, 1.955, 22.724], [0.378, 1.91, 24.677], [3.793, 10.071, 19.644], [7.377, 9.601, 24.735], [2.032, 8.948, 19.446], [5.626, 7.203, 22.727], [2.208, 0.977, 19.155], [9.129, 3.204, 24.31], [2.128, 8.457, 24.314], [7.384, 8.502, 20.573], [3.879, 8.542, 21.046], [0.379, 5.795, 23.211], [5.63, 9.926, 22.918], [3.879, 5.793, 23.209], [7.379, 1.909, 24.681], [9.097, 7.349, 20.585], [7.379, 5.792, 23.208], [2.127, 7.207, 22.729], [2.129, 3.205, 24.306], [7.38, 0.543, 23.207], [3.878, 4.351, 24.734], [0.534, 10.027, 18.295], [5.33, 8.823, 19.066], [2.205, 1.48, 16.067], [2.443, 10.683, 16.792], [9.028, 7.121, 16.072], [7.665, 8.32, 17.745], [3.847, 3.97, 17.367], [8.975, 6.441, 18.694], [9.42, 2.43, 15.513], [3.6, 2.174, 15.669], [3.95, 3.248, 20.765], [2.074, 3.961, 19.29], [0.715, 5.532, 17.343], [7.289, 5.731, 17.216], [4.991, 6.699, 16.366], [5.869, 5.33, 12.947], [4.024, 6.14, 15.453], [1.398, 2.489, 16.916], [3.466, 5.304, 12.072], [1.748, 6.655, 17.313], [4.118, 4.571, 15.067], [10.562, 3.054, 20.033], [8.171, 6.942, 17.379], [7.97, 1.788, 16.631], [4.662, 6.088, 12.691], [5.629, 5.994, 19.261], [4.472, 3.415, 16.125], [10.032, 9.095, 14.475]]}, "run_times": ["melt and quench of 2 cells with the learned potential PET-MAD, 64 runs (172 atoms): 2,131 to 17,304 s each on 4 vCPUs (AMD EPYC, Intel Xeon).", "r²SCAN relaxation, 128 runs (172 atoms): 285 to 2,963 s each on 16 vCPUs (AMD EPYC, Intel Xeon).", "HSE06 single point, 4 runs (172 atoms): 396 to 627 s each on 16 vCPUs (AMD EPYC)."]}